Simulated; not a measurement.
{"formula": "CrSe2", "space_group": "P-3m1", "property": "pair of antisites", "of": {"defect": "Cr and Se on each other's sites", "charge": 0}, "method": {"name": "r²SCAN+rVV10 supercell, relaxed in a fixed cell", "program": "dft", "known_error": "It wasn't checked against measurement; in our tests larger cells changed it by up to 0.52 eV, and may change it by more where the two atoms aren't neighbours or leave their sites."}, "notes": ["Two nearby atoms of unlike elements, from among Cr and Se, were exchanged in a ferromagnetic supercell of 54 atoms that repeats every 10.5 Å, and all atoms were relaxed in the fixed cell.", "The remaining notes are on the crystal's structure and ground state.", "Without a U, r²SCAN+rVV10 can turn an insulating sulfide or selenide with moments into a metal, as r²SCAN did GaV₄S₈ in our tests, though most such metals had no gap in HSE06 either.", "r²SCAN+rVV10 can give a metal moments that are too large, or that the real one lacks, and can choose the wrong order.", "r²SCAN's large moments on Cr made several metals' volumes over 5% too large in our tests."], "values": {"energy_to_exchange_two_nearby_atoms_eV": 2.87}, "structure": {"cell": {"a": 3.516, "c": 5.675}, "sites": [["Cr", "1a", 0, 0, 0], ["Se", "2d", "1/3", "2/3", 0.2527]], "relaxed_in": "r²SCAN+rVV10", "starting_structure": "a calculated one from the Materials Project"}, "ground_state": {"method": "r²SCAN+rVV10", "program": "dft", "energy_above_hull_meV_per_atom": 43, "magnetic_order": "ferromagnetic"}, "notes_on_the_results": {"notes": ["The pair is Cr–Se (2.49 Å), whose exchange takes 2.87 eV.", "The mean distance to the atoms that were nearest to each site goes from 2.49 to 2.74 Å with Se on Cr's site (5 Se and 1 Cr, which end at 2.61 to 3.19 Å) and from 2.49 to 3.18 Å with Cr on Se's site (1 Se and 2 Cr, which end at 2.82 to 3.36 Å). Those atoms are each site's nearest before the swap, and needn't be so afterwards. The distances that shorten by 0.4 Å or more, to under 3.6 Å, are 1 Cr–Se from 3.46 to 2.48 Å and 2 Cr–Se from 3.46 to 2.68 Å. In all, 1 Se and 1 Cr move by 0.6 to 1.1 Å.", "The exchanged atoms' moments: Cr +3.5 μB, against +2.6 on its own site. Each is counted in a sphere whose size follows the atom's shortest bond, so part of a change can come from that. It changes the crystal's net moment by +1.33 μB.", "A learned potential (PET-OMat) finds the crystal itself ready to distort, which may be its own error, so DFT started from the undistorted crystal. Other minima weren't looked for, and one may be lower. The relaxation kept any symmetry that the pair has, which may be all that stops its atoms from going back."]}, "run_times": {"this_property": ["The learned potential PET-OMat, relaxations of a supercell with an antisite pair (54 atoms, 1 defect position): 27 s on 16 vCPUs (AMD EPYC).", "r²SCAN+rVV10 relaxation in a fixed cell, 2 runs (54 atoms, 18 k-points, spin-polarised): 2.5 min (4 steps) and 3.7 min (12 steps) on 16 vCPUs (AMD EPYC).", "r²SCAN+rVV10 single point, 3 runs (spin-polarised): from 41 s (3 atoms, 2,592 k-points) to 6.8 min (54 atoms, 144 k-points) on 16 vCPUs (AMD EPYC), summing to 8.7 min.", "r²SCAN+rVV10 single point (3 atoms, 324 k-points, spin-polarised): 20 s on 4 vCPUs (AMD EPYC).", "Together these used 4.1 vCPU-hours.", "Its runs, timed or not, include those on the perfect crystal."]}}